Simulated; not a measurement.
{"formula": "Ba2Ca2BiSbO", "space_group": "I4mm", "property": "band gap under pressure", "method": {"name": "r²SCAN+rVV10, from cells of slightly less and more volume with the shape and atoms relaxed, at 0 K", "program": "dft", "known_error": "In our tests of r²SCAN on nine mostly stiff crystals without moments, the gap's dE/d ln V was on average 1.0 eV from the measured one and its dE/dP 7 meV per GPa, though a soft crystal's error per GPa can be many times that."}, "notes": ["The remaining notes are on the crystal's structure and ground state.", "The ground state's two gaps alone don't show whether spin–orbit coupling has inverted the bands.", "Without spin–orbit coupling, the gap in r²SCAN+rVV10 of a compound of Pb, Bi or Po can be far wider than the real one, as it is in PbTe and Bi₂Te₃.", "With spin–orbit coupling a gap in r²SCAN+rVV10 is usually too narrow, unless the bands are inverted, so it needn't be nearer the real one than the gap without."], "caution": "Some of these results are doubtful; see the notes after them.", "structure": {"cell": {"a": 4.908, "c": 17.73}, "sites": [["Ba", "2a", 0, 0, 0], ["Ba", "2a", 0, 0, 0.3293], ["Ca", "4b", 0, 0.5, 0.1623], ["Bi", "2a", 0, 0, 0.7914], ["Sb", "2a", 0, 0, 0.5368], ["O", "2a", 0, 0, 0.1616]], "relaxed_in": "r²SCAN+rVV10", "starting_structure": "a calculated one from the Open Quantum Materials Database"}, "values": {"gap_slope_with_pressure_meV_per_GPa": -57.3, "gap_slope_with_log_volume_eV": 2.49, "least_direct_gap_slope_with_log_volume_eV": 2.49, "hydrostatic_bulk_modulus_GPa": 43.5}, "ground_state": {"method": "r²SCAN+rVV10", "program": "dft", "energy_above_hull_meV_per_atom": 1, "band_gap_eV": 0.65, "band_gap_with_spin_orbit_eV": 0.21, "magnetic_order": "none"}, "notes_on_the_results": {"notes": ["With 2% less and more volume (steps of 0.02 in ln V), and the shape and atoms relaxed, the pressure changes by +0.91 and −0.83 GPa, which is a bulk modulus of 43.5 GPa. Each 1% of volume changes a by 0.29% and c by 0.41%.", "The r²SCAN+rVV10 gap changes by −51 meV when squeezed and by +49 meV when stretched, so dE/d ln V is 2.49 eV and dE/dP is −57.3 meV per GPa.", "The gap stays direct, so the least direct gap has nearly the same slope.", "Spin–orbit coupling more than halves the gap in r²SCAN+rVV10, so these values, which leave it out, may be far off."]}, "run_times": {"this_property": ["r²SCAN+rVV10 relaxation in a fixed cell, 5 runs (7 atoms, 243 k-points): from 9 s (1 step) to 20 s (4 steps) on 16 vCPUs (AMD EPYC), summing to 73 s.", "r²SCAN+rVV10 single point with band energies, 3 runs (7 atoms, 100 k-points, bands at 27 k-points): 15 to 18 s each on 4 vCPUs (AMD EPYC), summing to 50 s.", "Together these used 23 vCPU-minutes."]}}